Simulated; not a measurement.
{"formula": "Ti5Si4", "space_group": "P4_12_12", "property": "electric field gradients and quadrupole couplings", "method": {"name": "r²SCAN", "program": "dft", "known_error": "In our tests on 74 crystals, 83 quadrupole couplings of various elements lay typically 10% from the measured ones, and within 25% four times in five, though small ones can be far off."}, "notes": ["The gradients are for atoms at rest. Vzz is the tensor's principal value of largest size. A coupling is the size of eQVzz/h, for the isotope's tabulated quadrupole moment Q (Stone, IAEA, INDC(NDS)-0833, 2021). A site's number counts its element's sites in the structure's order."], "caution": "Some of these results are doubtful; see the notes after them.", "structure": {"cell": {"a": 6.684, "c": 12.157}, "sites": [["Ti", "4a", 0.1712, 0.1712, 0], ["Ti", "8b", 0.0027, 0.3457, 0.2178], ["Ti", "8b", 0.0041, 0.8507, 0.1219], ["Si", "8b", 0.0451, 0.3007, 0.8131], ["Si", "8b", 0.1426, 0.7946, 0.9228]], "relaxed_in": "r²SCAN", "starting_structure": "a calculated one from the Materials Project"}, "values": {"sites": {"Ti1": {"Vzz_1e21_V_per_m2": 1.63, "asymmetry": 0.11, "Vzz_axis": "at 89° to its shortest bond (to Si)", "isotope": "49Ti", "quadrupole_coupling_size_MHz": 9.74, "highest_NQR_line_MHz": 2.09}, "Ti2": {"Vzz_1e21_V_per_m2": -1.85, "asymmetry": 0.71, "Vzz_axis": "at 22° to its shortest bond (to Si)", "isotope": "49Ti", "quadrupole_coupling_size_MHz": 11.0, "highest_NQR_line_MHz": 2.24}, "Ti3": {"Vzz_1e21_V_per_m2": 1.96, "asymmetry": 0.94, "Vzz_axis": "at 82° to its shortest bond (to Si)", "isotope": "49Ti", "quadrupole_coupling_size_MHz": 11.7, "highest_NQR_line_MHz": 2.27}, "Si1": {"Vzz_1e21_V_per_m2": 2.62, "asymmetry": 0.94}, "Si2": {"Vzz_1e21_V_per_m2": -3.1, "asymmetry": 0.21}}}, "ground_state": {"method": "r²SCAN", "program": "dft", "energy_above_hull_meV_per_atom": 0, "magnetic_order": "none"}, "notes_on_the_results": {"notes": ["At Si1 and Si2, a coarser mesh of k-points may change the gradient by up to a quarter, or by 0.04 × 10²¹ V/m² where it is small.", "Where the asymmetry is near 1, Vzz's sign and axis say little."]}, "run_times": {"this_property": ["r²SCAN single point with electric field gradients, 2 runs (36 atoms): 15 s (100 k-points) and 25 s (192 k-points) on 16 vCPUs (AMD EPYC)."]}}